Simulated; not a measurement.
{"formula": "CrFeCoGe", "space_group": "Imm2", "property": "electric field gradients and quadrupole couplings", "method": {"name": "r²SCAN", "program": "dft", "known_error": "In our tests on 74 crystals, none a known magnet or with a U, 83 quadrupole couplings lay typically 10% from the measured ones, but small ones can be far off, and in four salts with nearly degenerate d orbitals Fe's Mössbauer splittings were mostly 1.6 to 3 times too large."}, "notes": ["The gradients are for atoms at rest. Vzz is the tensor's principal value of largest size. A coupling is the size of eQVzz/h, for the isotope's tabulated quadrupole moment Q (Stone, IAEA, INDC(NDS)-0833, 2021).", "The gradients are those of the magnetic state, whose order, uneven filling of the orbitals or slight distortion can give a site a gradient or an asymmetry that the structure's symmetry forbids. Where it makes a site's atoms differ, the largest is given. An NQR line leaves out the hyperfine field of that order, which would split it.", "The remaining notes are on the crystal's structure and ground state.", "r²SCAN puts the magnetic metals Cr, Fe and Co too low in energy beside many of their compounds, so one that has been made can seem unstable, most of all where that element is among its competing phases.", "r²SCAN can give a metal moments that are too large, or that the real one lacks, and can choose the wrong order."], "caution": "Some of these results are doubtful; see the notes after them.", "structure": {"cell": {"a": 3.927, "b": 3.932, "c": 6.11}, "sites": [["Cr", "2a", 0, 0, 0], ["Fe", "2b", 0, 0.5, 0.2629], ["Co", "2b", 0, 0.5, 0.7515], ["Ge", "2a", 0, 0, 0.5062]], "relaxed_in": "r²SCAN", "starting_structure": "a calculated one from the Materials Cloud three-dimensional crystals database, as copied in the data set Massive Atomic Diversity"}, "values": {"sites": {"Cr": {"Vzz_1e21_V_per_m2": 0.94, "asymmetry": 0.03, "isotope": "53Cr", "quadrupole_coupling_size_MHz": 3.4, "highest_NQR_line_MHz": 1.7}, "Fe": {"Vzz_1e21_V_per_m2": -1.07, "asymmetry": 0.69}, "Co": {"Vzz_1e21_V_per_m2": 1.19, "asymmetry": 0.26, "Vzz_axis": "along c", "isotope": "59Co", "quadrupole_coupling_size_MHz": 12.1, "highest_NQR_line_MHz": 2.57}, "Ge": {"Vzz_1e21_V_per_m2": -1.34, "asymmetry": 0.87, "isotope": "73Ge", "quadrupole_coupling_size_MHz": 6.37, "highest_NQR_line_MHz": 0.994}}}, "ground_state": {"method": "r²SCAN", "program": "dft", "energy_above_hull_meV_per_atom": 166, "magnetic_order": "antiferromagnetic"}, "notes_on_the_results": {"notes": ["By Löwdin's projections, Co's d orbitals hold 7.90 electrons, and dxy + dx²−y² − (dxz + dyz)/2 − dz² is 0.00, with z along the axis of Vzz. These counts move charge from anions to cations, so they compare only between sites with like neighbours, and to about 0.03 electron. A positive imbalance makes Vzz more positive, but uneven p orbitals, which aren't counted, often outweigh it.", "At Cr, Fe and Ge, a coarser mesh of k-points may change the gradient by up to a quarter, or by 0.04 × 10²¹ V/m² where it is small.", "Where the asymmetry is near 1, Vzz's sign and axis say little.", "The remaining notes are on the crystal's structure and ground state.", "The crystal's relaxation began in space group F-43m with 4 atoms in the primitive cell, and didn't keep that symmetry.", "Against the structure on which the magnetic orders were first compared, the lowest one's relaxation strains the crystal by up to 7.4% and shifts atoms by up to 0.04 Å."]}, "run_times": {"this_property": ["r²SCAN single point with electric field gradients, 2 runs (8 atoms, spin-polarised): 90 s (2,016 k-points) and 4.0 min (4,050 k-points) on 16 vCPUs (AMD EPYC).", "r²SCAN single point (8 atoms, 2,916 k-points, spin-polarised): 3.1 min on 16 vCPUs (AMD EPYC).", "Together these used 2.3 vCPU-hours."]}}